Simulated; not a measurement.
{"formula": "AgCuZnSnTe4", "space_group": "I-4", "property": "surface energy and work function", "of": {"face": "(1 0 1)", "terminations": ["Ag, with Te at 0.86 Å beneath it as cut", "Te, with Sn at 0.64 Å beneath it as cut"]}, "method": {"name": "r²SCAN+rVV10 on a slab", "program": "dft", "known_error": "In our r²SCAN tests, work functions were 0.2 eV too low on average and up to 0.7 (37 faces of 16 crystals), and five elements' mean surface energies within 21% of measurement; compounds' are untested."}, "notes": ["The surface stress is rough: in our test on one face of a metal, it went from 0.8 to 1.9 N/m with the mesh and the thickness.", "The cut breaks 4.6 Ag–Te (2.75 Å), 2.3 Sn–Te (2.80 Å) and 2.3 Zn–Te (2.66 Å) bonds per nm², for the two new faces together.", "The slab's two sides differ, so its energy and stress are their means, and any pair of numbers is in the order of the terminations.", "The slab is bare and stoichiometric. A learned potential (PET-OMat) chose its cut and starting positions, from which r²SCAN+rVV10 relaxed it, with its middle held. A reconstruction may have been missed, and no other thickness was tried.", "The values leave out spin–orbit coupling.", "The remaining notes are on the crystal's structure and ground state.", "r²SCAN+rVV10 puts Cu's and Ag's filled d levels too high, so such a compound's gap is typically 0.6 to 1.1 eV too narrow, and can close."], "caution": "Some of these results are doubtful; see the notes after them.", "values": {"mean_surface_energy_J_per_m2": 0.54, "work_function_eV": null, "mean_tensile_surface_stress_averaged_over_directions_N_per_m": 0.2, "outer_atoms_move_out_from_slab_middle_A": [{"Ag": -1.02}, {"Te": -0.39}]}, "structure": {"cell": {"a": 6.198, "c": 12.423}, "sites": [["Ag", "2a", 0, 0, 0], ["Cu", "2b", 0, 0, 0.5], ["Zn", "2c", 0, 0.5, 0.25], ["Sn", "2d", 0, 0.5, 0.75], ["Te", "8g", 0.2263, 0.2468, 0.3807]], "relaxed_in": "r²SCAN+rVV10", "starting_structure": "a calculated one from the Open Quantum Materials Database", "slab": {"atoms": 24, "thickness_A": 16.6, "surface_cell": {"a": 6.2, "b": 7.6, "gamma": 114.1}}}, "ground_state": {"method": "r²SCAN+rVV10", "program": "dft", "energy_above_hull_meV_per_atom": 26, "magnetic_order": "none"}, "notes_on_the_results": {"notes": ["The crystal has next to no gap, but the slab has one of 0.60 eV, and its Fermi level is taken at the middle of that. So its levels are unreliable, and aren't given as values.", "Relaxing moves Sn atoms by up to 1.4 Å, so the values are of a face that has rearranged, and may no longer end as it was cut.", "Another cut of this face gives 0.49 J/m², as the mean of its two sides."]}, "run_times": {"this_property": ["The learned potential PET-OMat, first guess at the structure, which DFT may not use (8 atoms): 16 s on 4 vCPUs (Intel Xeon).", "The learned potential PET-OMat, screening and relaxations of candidate slabs, 3 runs (at most 112 atoms): from 57 s (1 face) to 3.9 min (14 faces) on 16 vCPUs (Intel Xeon), summing to 5.9 min.", "r²SCAN+rVV10 relaxation in a fixed cell, 6 runs (cell with vacuum): from 98 s (24 atoms, 25 k-points, 5 steps) to 8.6 min (48 atoms, 20 k-points, 12 steps) on 16 vCPUs (AMD EPYC), summing to 27 min.", "r²SCAN+rVV10 single point, 11 runs: from 68 s (8 atoms, 864 k-points) to 4.9 min (48 atoms, 45 k-points, cell with vacuum) on 16 vCPUs (AMD EPYC), summing to 27 min.", "r²SCAN+rVV10 single point with band energies, 4 runs (cell with vacuum): from 3.2 min (24 atoms, 72 k-points, bands at 20 k-points) to 4.8 min (48 atoms, 45 k-points, bands at 17 k-points) on 16 vCPUs (AMD EPYC), summing to 16 min.", "Together these used 20 vCPU-hours.", "These runs were for 6 cuts of its faces together."]}}